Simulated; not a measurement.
{"formula": "Ti5NbFe6", "space_group": "Immm", "property": "magnetocrystalline anisotropy and orbital moments", "method": {"name": "r²SCAN with spin–orbit coupling, in the projected form, by second variation, summed by tetrahedra, without the spins' canting", "program": "dft", "known_error": "On 20 ferromagnetic metals in our tests, given their measured structures and orders, it had the measured easy direction for 16 and the anisotropy constant within a factor of two for 10, but another order can reverse its sign. r²SCAN has no unique form for spins that can tilt. On 60 random magnets with small cells, in the DFT code but with smearing, older PAW data and coarser k-meshes, the spin–orbit part in its multicollinear form, which we trust less, differed from the projected form's by a median of 21%, and had the other sign for 6."}, "notes": ["The anisotropy field is 2K/M, the magnetic hardness is √(K/μ₀M²), and the bound on the energy product is for a coercivity as large as that field.", "The anisotropy is for 0 K, and includes the dipolar energy. We haven't tested the orbital moments against measurements.", "An element's sites are numbered as they come in the structure.", "The remaining notes are on the crystal's structure and ground state.", "r²SCAN puts the magnetic metals Cr, Fe and Co too low in energy beside many of their compounds, so one that has been made can seem unstable, most of all where that element is among its competing phases.", "r²SCAN can give a metal moments that are too large, or that the real one lacks, and can choose the wrong order."], "structure": {"cell": {"a": 4.268, "b": 6.025, "c": 12.807}, "sites": [["Ti", "2a", 0, 0, 0], ["Ti", "4i", 0, 0, 0.3313], ["Ti", "4j", 0.5, 0, 0.1665], ["Nb", "2d", 0.5, 0, 0.5], ["Fe", "4h", 0, 0.2501, 0.5], ["Fe", "8l", 0, 0.25, 0.1667]], "relaxed_in": "r²SCAN", "starting_structure": "a calculated one from the Alexandria database"}, "values": {"anisotropy_constant_MJ_per_m3": 0.026, "anisotropy_energy_meV_per_magnetic_atom": 0.0045, "easy_axis": "b", "hard_axis": "a", "direction_is_clear_of_the_k_point_error": true, "anisotropy_field_T": 0.26, "magnetic_hardness_parameter": 0.73, "bound_on_the_energy_product_kJ_per_m3": 12, "spin_magnetisation_T": 0.25, "orbital_moments_μB": {"spins along b": {"Ti1": -0.021, "Ti2": -0.025, "Ti3": -0.021, "Nb": -0.014, "Fe1": 0.043, "Fe2": 0.043}, "spins along c": {"Ti1": -0.025, "Ti2": -0.023, "Ti3": -0.021, "Nb": -0.014, "Fe1": 0.044, "Fe2": 0.043}}}, "ground_state": {"method": "r²SCAN", "program": "dft", "energy_above_hull_meV_per_atom": 39, "magnetic_order": "ferrimagnetic"}, "notes_on_the_results": {"notes": ["Spin–orbit coupling is added to the collinear state by second variation. In r²SCAN the spin moments within atomic spheres are Ti1 −0.89, Ti2 −0.88, Ti3 −0.89, Nb −0.63, Fe1 1.91, Fe2 1.93 μB. The magnetic atoms are taken to be those of Fe1 and Fe2.", "The easiest direction is b. Spins along c cost 0.0045 meV per magnetic atom more, and along a, the hardest, 0.0075. The barrier between the first two is K = 0.0263 MJ/m³, to within about 0.0131 from the k-points and how they are summed.", "In meV per magnetic atom, the energy along c less that along b is made of +0.0040 from spin–orbit coupling in second variation with smearing, +0.0004 from removing the smearing and +0.0001 from the dipolar fields between the atoms (without a sample's shape). Half the change in each element's spin–orbit energy is Ti −0.0014, Nb −0.0040, Fe +0.0095. That splits what two elements cause together equally between them, and would add up to the first part if second order were exact.", "Orbital moments are means over a site's atoms, projected on orthogonalised (Löwdin) atomic orbitals, in second variation, and positive where parallel to the atom's spin.", "The dipolar part is summed over the spin density of the run without spin–orbit coupling. It leaves out each atom's field on itself, taking an atom to be all the points that lie nearest to it.", "In its projected form, r²SCAN sees the spin density only along the direction that is being tested, so a tilt of the spins away from that direction has no exchange field. Symmetry lets the spins cant when they lie along some of these directions. The projected form leaves out the energy of that canting, which can exceed the whole anisotropy, and reverse its sign.", "The finest k-mesh has 1,944 points. The directions' energies are summed on it by tetrahedra, which have no smearing but converge more slowly with the k-mesh. The density, the spin and orbital moments and the elements' shares have a Gaussian smearing of 0.1 eV. The PAW data and the cutoff, of 561 eV, are the defaults of the DFT code."]}, "run_times": {"this_property": ["r²SCAN single point (12 atoms, 243 k-points, spin-polarised): 50 s on 4 vCPUs (Intel Xeon).", "NumPy and SciPy, dipolar sum over the spin density: 9 s on 4 vCPUs (Intel Xeon).", "r²SCAN single point with force-theorem magnetic anisotropy, continued from the converged state (12 atoms, 243 k-points, 1,944-point k-mesh for the non-self-consistent bands, spin-polarised): 9.7 min on 4 vCPUs (Intel Xeon).", "Together these used 43 vCPU-minutes."]}}